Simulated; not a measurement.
{"formula": "AgMg2AlTe4", "space_group": "I-42m", "property": "point defect", "of": {"defect": "Ag on Mg's site"}, "method": {"name": "HSE06 supercell at one k-point, with the atoms held where r²SCAN+rVV10 left them after a search in PBEsol, and corrected for its size", "program": "VASP 6.6.1, with our DFT code for the band gap and the permittivities, and pydefect 0.10.1 for the correction", "known_error": "This sort of defect wasn't checked systematically, but donors' levels deeper than 0.1 eV were 0.3 eV from measured ones on average, and anion vacancies' 0.5 eV."}, "notes": ["Charges from +3 to −3 were calculated, in a supercell of 48 atoms whose images lie 11.9 Å apart. There, at one mean-value k-point, away from Γ, VASP relaxed 20 defect structures with PBEsol, and then, with r²SCAN+rVV10, the best at each charge that the defect held. A relaxation stops, often at its first step in the second functional, once it is predicted to gain under 4 meV more in the first or 8 meV in the second, and that gain is counted. One that runs out of steps may have up to 50 meV left. The size correction (after Kumagai and Oba) uses a static permittivity of 8.0 to 8.1 by axis.", "Where Ag has a partly filled d or f shell, its levels are less sure, since its structures and spins come from semilocal functionals, and a hybrid too can misplace such a shell.", "Each charge's spin was chosen at a k-point that splits degenerate levels, and in PBEsol unless another came close there, so a higher one may be the true one. Only the nearest neighbours are listed, so longer bonds may be left out.", "The remaining notes are on the crystal's structure and ground state.", "r²SCAN+rVV10 puts Cu's and Ag's filled d levels too high, so such a compound's gap is typically 0.6 to 1.1 eV too narrow, and can close.", "With spin–orbit coupling a gap in r²SCAN+rVV10 is usually too narrow, so it needn't be nearer the real one than the gap without."], "caution": "Some of these results are doubtful; see the notes after them.", "values": {"host_band_gap_eV": 2.68, "stable_charges": [1, 0, -1], "transition_levels": [{"charges": "+1/0", "above_valence_band_eV": 0.0, "below_conduction_band_eV": 2.67}, {"charges": "0/-1", "above_valence_band_eV": 0.45, "below_conduction_band_eV": 2.22}]}, "structure": {"cell": {"a": 6.402, "c": 12.414}, "sites": [["Ag", "2a", 0, 0, 0], ["Mg", "4d", 0, 0.5, 0.25], ["Al", "2b", 0, 0, 0.5], ["Te", "8i", 0.2378, 0.2378, 0.3794]], "relaxed_in": "r²SCAN+rVV10", "starting_structure": "a calculated one from the Alexandria database"}, "ground_state": {"method": "r²SCAN+rVV10", "program": "our DFT code", "energy_above_hull_meV_per_atom": 6, "magnetic_order": "none"}, "notes_on_the_results": {"notes": ["VASP then ran HSE06 on three of the defect's structures and on the perfect cell, with the atoms held. Those are the states that were stable in r²SCAN or might become so, with any other spin that lay lowest in PBEsol but that neither of the two could hold, and the hybrid hasn't tested any other charge. The valence-band top is the perfect cell's highest level, moved by r²SCAN's step from its k-point to the true top, and the gap of 2.7 eV is HSE06's by our DFT code. These values leave out spin–orbit coupling, which narrows the ground state's gap by 0.19 eV.", "As the Fermi level rises through the gap, the defect's charge goes from +1 to 0, then −1. (+1/0) lies 0.00 eV above the valence-band top and 2.67 eV below the conduction-band bottom. (0/−1) lies 0.45 eV above the valence-band top and 2.22 eV below the conduction-band bottom.", "Counting from the valence-band top, the study from r²SCAN+rVV10's energies, in the same gap, has (+1/0) at 0.20 eV; (0/−1) at 0.66 eV. Not all of that study's levels are settled.", "At a charge of −1, it has 4 Te at 2.78 Å, where Mg had 4 Te at 2.78 Å. At a charge of 0, with one unpaired electron and 65% of the atoms' spin on five Te and one Ag, it has 4 Te at 2.77 Å, where Mg had 4 Te at 2.78 Å. At a charge of +1, with two unpaired electrons and 54% of the atoms' spin on four Te and one Ag, it has 4 Te at 2.76 to 2.78 Å, where Mg had 4 Te at 2.78 Å.", "The level (+1/0) lies so near the valence-band top that the charge +1 may not be stable. HSE06 often makes so wide a gap too narrow, by a few tenths of an eV or, in the widest, by over 2 eV, so levels may lie further from one edge or both than is given, and one just inside the true gap may be missed."]}, "run_times": {"this_property": ["Our DFT code, r²SCAN single point, 2 runs (8 atoms): 10 s (36 k-points) and 26 s (147 k-points) on 4 vCPUs.", "Our DFT code, r²SCAN single point with band energies, 3 runs (8 atoms): from 5 s (75 k-points, bands at 4 k-points) to 17 s (36 k-points, bands at 39 k-points) on 4 vCPUs (Intel Xeon 6975P-C), summing to 30 s.", "Our DFT code, HSE06 single point with band energies (8 atoms, 75 k-points, bands at 3 k-points): 78 s on 16 vCPUs (AMD EPYC).", "Our DFT code, r²SCAN DFPT Γ-point phonons, permittivity and Born charges with their ground state (8 atoms, 75 k-points, 7×7×7 k-mesh for the density and further k-points of its own for the field's response): 43 s on 16 vCPUs (AMD EPYC).", "pydefect, finite-size charge corrections, 30 runs: 2 to 3 s each on 4 vCPUs (AMD EPYC), summing to 74 s.", "Its runs, timed or not, include those on the perfect crystal, and the semilocal search for the defect's structures."]}}